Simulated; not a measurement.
{"formula": "C13H11ClCuN3", "space_group": "Cmc2_1", "property": "point defect", "of": {"defect": "C vacancy", "site": ["C", "8b", 0.1789, 0.4867, 0.2321]}, "method": {"name": "DD-RSH-CAM supercell at one k-point, with the atoms held where r²SCAN+rVV10 left them after a search in PBEsol, and corrected for its size", "program": "VASP 6.6.1, with our DFT code for the band gap and the permittivities, and pydefect 0.10.1 for the correction"}, "notes": ["Only the nearest neighbours are listed, so longer bonds may be left out.", "The remaining notes are on the crystal's structure and ground state.", "r²SCAN binds monovalent Cu in halides too weakly against divalent Cu and the metal, by 0.3 to 0.5 eV for each Cu atom in our tests against measurement. So it makes the real CuCl, CuBr and CuI unstable, and halides with less Cu too stable.", "r²SCAN+rVV10 puts Cu's and Ag's filled d levels too high, so such a compound's gap is typically 0.6 to 1.1 eV too narrow, and can close."], "values": {"host_band_gap_eV": 3.53, "stable_charges": [0], "transition_levels": []}, "structure": {"cell": {"a": 13.833, "b": 11.519, "c": 7.121}, "sites": [["Cu", "4a", 0, 0.1105, 0.0022], ["C", "4a", 0, 0.4906, 0.2332], ["C", "8b", 0.0852, 0.3202, 0.1176], ["C", "8b", 0.0874, 0.4351, 0.196], ["C", "8b", 0.1724, 0.263, 0.0785], ["C", "8b", 0.1789, 0.4867, 0.2321], ["C", "8b", 0.2371, 0.0699, 0.6915], ["C", "8b", 0.2392, 0.1837, 0.6115], ["N", "4a", 0, 0.2661, 0.0797], ["N", "8b", 0.1537, 0.2384, 0.5751], ["H", "4a", 0, 0.4219, 0.7903], ["H", "8b", 0.0964, 0.1861, 0.5489], ["H", "8b", 0.157, 0.3093, 0.4917], ["H", "8b", 0.1699, 0.1766, 0.0172], ["H", "8b", 0.1676, 0.0297, 0.7197], ["H", "8b", 0.1805, 0.4268, 0.7925], ["Cl", "4a", 0, 0.054, 0.3749]], "relaxed_in": "r²SCAN+rVV10", "starting_structure": "a measured one from the Crystallography Open Database"}, "ground_state": {"method": "r²SCAN+rVV10", "program": "our DFT code", "energy_above_hull_meV_per_atom": 166, "magnetic_order": "none"}, "notes_on_the_results": {"notes": ["Charges from +2 to −2 were calculated, in a supercell of 116 atoms whose images lie 11.5 Å apart. There, at one mean-value k-point, away from Γ, VASP relaxed nine defect structures with PBEsol, and then, with r²SCAN+rVV10, the best at each charge that the defect held. A relaxation stops, often at its first step in the second functional, once it is predicted to gain under 4 meV more in the first or 8 meV in the second, and that gain is counted. One that runs out of steps may have up to 50 meV left. The size correction (after Kumagai and Oba) uses a static permittivity of 3.7 to 7.7 by axis. Of three sites it is on the one that is lowest at a charge of 0, by 1.09 and 3.94 eV in PBEsol. Its other charges were started only there, and on another site its levels may differ. Of the seven sites that C has, only three were calculated.", "VASP then ran DD-RSH-CAM on one of the defect's structures and on the perfect cell, with the atoms held. Those are the states that were stable in r²SCAN or might become so, and the hybrid hasn't tested any other charge. The valence-band top is the perfect cell's highest level, moved by r²SCAN's step from its k-point to the true top, and the gap of 3.5 eV is DD-RSH-CAM's by our DFT code. DD-RSH-CAM's share of exact exchange falls from 100% at short range to 26% at long range, which is the inverse of the crystal's electronic permittivity, and is half way between at 0.4 Å. In our tests DD-RSH-CAM gives Cu₂O its measured gap, but makes those of CuCl, CuBr and CuI 0.5 to 0.8 eV too wide.", "The defect is neutral at every Fermi level, with no level found in the gap. No positive state was found to be stable in the gap. No negative state was found to be stable in the gap.", "Counting from the valence-band top, the study from r²SCAN+rVV10's energies, in HSE06's gap of 2.5 eV, has no level in the gap.", "At a charge of 0, one H atom nearby moves 1.7 Å, and then has 1 C at 1.10 Å, while 3 other H atoms move 1.1 to 1.4 Å, and 3 atoms have between them formed 1 C–H bond of 1.10 Å and 1 C–C bond of 1.51 Å.", "The remaining notes are on the crystal's structure and ground state.", "Its volume ends 5% smaller than in the measured structure from which it began. The calculation leaves out thermal and zero-point expansion."], "on_the_method": {"known_error": "This sort of defect wasn't checked systematically, but donors' levels deeper than 0.1 eV were 0.4 eV from measured ones on average, and anion vacancies' 0.2 eV."}}, "run_times": {"this_property": ["Our DFT code, r²SCAN DFPT permittivity and Born charges with their ground state (58 atoms, 32 k-points, further k-points of its own for the field's response): 1.8 min on 16 vCPUs (Intel Xeon).", "Our DFT code, RPA@r²SCAN dielectric matrix at one q-point with its ground state (58 atoms, 2 k-points, 2,367 empty bands, 100 eV screening cutoff): 4.7 min on 16 vCPUs (Intel Xeon).", "Our DFT code, DD-RSH-CAM single point (58 atoms, 16 k-points): 2.1 min on 32 vCPUs (Intel Xeon).", "Our DFT code, DD-RSH-CAM's screened stand-in single point with band energies (58 atoms, 16 k-points, bands at 2 k-points): 3.3 min on 32 vCPUs (Intel Xeon).", "Our DFT code, r²SCAN single point (58 atoms, 16 k-points): 22 s on 4 vCPUs (AMD EPYC).", "Our DFT code, r²SCAN single point (58 atoms, 64 k-points): 21 s on 16 vCPUs (AMD EPYC).", "Our DFT code, r²SCAN single point with band energies, 2 runs (58 atoms, 16 k-points): 21 s (bands at 23 k-points) and 37 s (bands at 47 k-points) on 16 vCPUs (AMD EPYC).", "Our DFT code, HSE06 single point with band energies (58 atoms, 36 k-points, bands at 3 k-points): 4.4 min on 32 vCPUs (Intel Xeon).", "Our DFT code, r²SCAN single point with band energies (58 atoms, 36 k-points, bands at 4 k-points): 17 s on 16 vCPUs (Intel Xeon).", "Our DFT code, r²SCAN DFPT Γ-point phonons, permittivity and Born charges with their ground state (58 atoms, 32 k-points, further k-points of its own for the field's response): 3.2 min on 16 vCPUs (Intel Xeon).", "pydefect, finite-size charge corrections, 7 runs: 2 to 3 s each on 4 vCPUs, summing to 16 s.", "Its runs, timed or not, include those on the perfect crystal, and the semilocal search for the defect's structures."]}}